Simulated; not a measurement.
{"formula": "AgRhTeO6", "space_group": "P-31c", "property": "magnetic ground state among collinear orders", "method": {"name": "r²SCAN", "program": "dft", "known_error": "On oxides and halides that come out as metals without a U in our tests, it told rightly whether a magnet has a net moment or is an antiferromagnet in 25 of 44, and gave moments to 32 of 38 that have no magnetic order. Its competing phases and elements may have used one too. Put on one zero, their energies agreed within 0.13 meV per atom in nine of ten, but about one magnetic run in fifty ended in another state."}, "notes": ["The moments are spins alone, and a site's is that within a sphere whose radius is about 0.4 of its atom's shortest bond. That holds only a third to three quarters of a 4d or 5d ion's spin.", "The values with spin–orbit coupling rest on a further run, with no atom moved and the spins started along c. All the others leave it out.", "Without a U, r²SCAN can turn an insulating oxide or halide with moments into a metal.", "The magnetic orders were compared without spin–orbit coupling, which is strong on Rh, and can change which is lowest.", "r²SCAN can give a metal moments that are too large, or that the real one lacks, and can choose the wrong order."], "caution": "Some of these results are doubtful; see the notes after them.", "structure": {"cell": {"a": 5.178, "c": 9.551}, "sites": [["Ag", "2b", 0, 0, 0], ["Rh", "2c", "1/3", "2/3", 0.25], ["Te", "2d", "2/3", "1/3", 0.25], ["O", "12i", 0.0029, 0.372, 0.6371]], "relaxed_in": "r²SCAN", "starting_structure": "a calculated one from the Alexandria database"}, "values": {"magnetic_order": "antiferromagnetic", "kind_of_order_is_decided_in_this_method": true, "net_moment_μB_per_formula_unit": 0.0, "site_moments_μB": {"Rh": [0.49, -0.49], "O": [0.08, -0.08]}, "with_spin_orbit": {"sizes_of_spin_moments_μB": {"Rh": 0.47}}, "without_it_on_the_same_k_points": {"sizes_of_spin_moments_μB": {"Rh": 0.49}}, "list_of_orders": [{"order": "the ground state's order (spins opposed in none of the Rh–Rh pairs at 5.17 Å and all at 5.54 Å)", "energy_meV_per_magnetic_atom": -19.5}, {"order": "spins opposed in all of the Rh–Rh pairs at 5.17 Å and all at 5.54 Å", "energy_meV_per_magnetic_atom": -16.1}, {"order": "spins opposed in half of the Rh–Rh pairs at 5.17 Å and half at 5.54 Å (0.3 μB on Rh)", "energy_meV_per_magnetic_atom": -5.7}, {"order": "parallel spins (0.4 μB on Ag and 0.6 μB on Rh)", "energy_meV_per_magnetic_atom": 0}]}, "ground_state": {"method": "r²SCAN", "program": "dft", "energy_above_hull_meV_per_atom": 40}, "notes_on_the_results": {"notes": ["By their coarse meshes of k-points, the list's energies can be several meV off.", "Spins are parallel out to 5.18 Å, and opposed in all of the Rh–Rh pairs at 5.63 Å and in all at 7.65 Å. The spins form alternating (001) layers, 4.8 Å apart.", "This is the lowest state found from 20 collinear starts. The list's distances and energies, per Rh, are from rougher runs with fewer k-points, on one structure close to the final one. With the two compared states relaxed and with the full k-points, this state lies 10.8 meV per Rh below parallel spins.", "The starting structure's symmetry leaves electrons in a partly filled degenerate level, so strains that split it were tried too, and led to this state. Parallel spins weren't found with the same distortion, so the small difference between the two may hold more than a coupling of the spins.", "A distortion to a lower symmetry strains the crystal by up to 2.1% and shifts atoms by up to 0.05 Å, which is averaged out in the structure that is given."]}}